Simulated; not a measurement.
{"material": "amorphous Pr₀.₈Al₀.₂O₁.₅ on 4H-SiC", "family": "amorphous insulators on GaN and silicon carbide", "design": {"channel": "4H-SiC", "host": "Pr", "guest": "Al", "share": 0.2, "nitrogen": 0}, "what": "one cell of amorphous Pr₀.₈Al₀.₂O₁.₅", "formula": "Al8Pr32O60", "method": "Quenched from the melt with the learned potential PET-MAD, which also gave the vibrations, and relaxed with its cell in r²SCAN (our DFT code). The gap with vibrations is from one snapshot, so its difference from the gap at rest is noisy. A gap is at Γ. It passes over one filled level for every 20 anions, and up to as many empty ones that are spread over fewer than ten atoms. The optical permittivity is from r²SCAN in VASP.", "check_against_measurements": {"summary": "Barriers for holes were compared with 18 photoemission values from three groups, mostly of simple oxides on GaN. A change of insulator within one group's values was 0.63 eV off, against 1.03 eV for predicting no change, but among the metal oxides alone it was hardly better than predicting no change. Barriers for electrons failed the same check (1.6 eV off, no better than no change), and oxynitrides, the interface's own dipole and the other properties are unchecked.", "properties": {"barrier for holes": {"bar": "missed, with an error in a change of 0.63 eV, where 0.5 was allowed and predicting no change gives 1.03", "least_change_taken_as_resolved": "0.65 eV"}}, "failed": {"barrier for electrons": "an error in a change of 1.63 eV, against a bar of 0.50 and 1.60 for predicting no change"}}, "known_limit": "Against 12 measured cases on GaN and SiC, ten of this method's conduction edges were within about 0.8 eV, as often high as low. MgO's was about 3 eV too low, and that of an oxide of Al and Ti 1.5 eV too high. So a change in the barrier for electrons between insulators was no better than predicting none. Where our DFT code holds a lanthanide's 4f shell in the core, it uses pslibrary's PAW files with an added f projector. That projector was set by agreement with VASP, so a repeat in VASP isn't wholly independent.", "caveats": ["The learned potential treated Pr as La. DFT has Pr with its 4f shell in the core, so the edges leave out any 4f levels.", "By our own rule, a cell is partly crystallised if its cations' strongest Bragg peak is over half a perfect crystal's. Glassy ones have 0.15 to 0.4 of it, and some lie between.", "The hybrid's gaps of these glasses can miss those of real films by about 2 eV either way. Silica's is 9.9 eV against a measured 8.9 (Afanas'ev and Stesmans, 2000), and MgO's barriers on GaN are 2.3 eV for holes and 0.1 for electrons, against a measured 1.2 and 2.8 (Supardan and colleagues, 2019)."], "quench_ps": 13.8, "partly_crystallised": false, "density_g_cm3": 5.66, "optical_permittivity_zz": 3.775, "gap_ev": {"r2scan": 3.549, "hse06": 4.485, "dielectric_dependent_pbe0": 5.341, "dielectric_dependent_pbe0_with_vibrations": 5.19}, "cations": {"Al": {"anions_around": 4.0, "median_bond_angstrom": 1.769}, "Pr": {"anions_around": 6.281, "median_bond_angstrom": 2.439}}, "largest_force_left_ev_angstrom": 0.028, "structure_from_learned_potential": {"lattice_angstrom": [[11.928, 0.0, 0.0], [0.0, 11.928, 0.0], [0.0, 0.0, 11.928]], "sites_fractional": [["Al", 0.7554, 0.7098, 0.1445], ["Pr", 0.5856, 0.2141, 0.0473], ["Al", 0.0051, 0.7967, 0.7428], ["Pr", 0.7915, 0.5317, 0.9513], ["Pr", 0.4866, 0.8211, 0.5784], ["O", 0.1059, 0.2122, 0.7263], ["O", 0.3748, 0.8981, 0.2208], ["Pr", 0.8765, 0.252, 0.4583], ["O", 0.8757, 0.8023, 0.669], ["O", 0.7048, 0.2862, 0.5391], ["O", 0.4119, 0.6, 0.8919], ["O", 0.4333, 0.3421, 0.9941], ["O", 0.8772, 0.6801, 0.0662], ["Pr", 0.3351, 0.9842, 0.3863], ["O", 0.0525, 0.6523, 0.7358], ["O", 0.0432, 0.3631, 0.2308], ["O", 0.1904, 0.0974, 0.4433], ["O", 0.1472, 0.8461, 0.3669], ["Pr", 0.5067, 0.7828, 0.8879], ["O", 0.4772, 0.9332, 0.7582], ["Pr", 0.2187, 0.792, 0.1786], ["O", 0.5279, 0.893, 0.0579], ["Al", 0.6699, 0.9297, 0.043], ["O", 0.9302, 0.0698, 0.8349], ["Pr", 0.6185, 0.1014, 0.4948], ["O", 0.0021, 0.827, 0.8883], ["Pr", 0.8737, 0.3154, 0.1411], ["Pr", 0.7511, 0.8154, 0.474], ["O", 0.3115, 0.8408, 0.9295], ["O", 0.4774, 0.1208, 0.9172], ["O", 0.1018, 0.8768, 0.6658], ["O", 0.1792, 0.4703, 0.8919], ["O", 0.6959, 0.8776, 0.9079], ["Pr", 0.2689, 0.9504, 0.7532], ["O", 0.7739, 0.6686, 0.2875], ["Pr", 0.2207, 0.6692, 0.8728], ["Pr", 0.0944, 0.4637, 0.4015], ["Pr", 0.0379, 0.9877, 0.4914], ["O", 0.2279, 0.3304, 0.3909], ["O", 0.7446, 0.1286, 0.3539], ["Pr", 0.7766, 0.9662, 0.7605], ["O", 0.3761, 0.6708, 0.1584], ["O", 0.5623, 0.4626, 0.6432], ["O", 0.9441, 0.4407, 0.0156], ["O", 0.3713, 0.1343, 0.7162], ["Pr", 0.5213, 0.7828, 0.2403], ["Pr", 0.9054, 0.5951, 0.6174], ["Pr", 0.6881, 0.502, 0.3757], ["O", 0.2235, 0.0689, 0.9058], ["O", 0.5777, 0.888, 0.4015], ["Pr", 0.2907, 0.2325, 0.5471], ["O", 0.3304, 0.4359, 0.1718], ["O", 0.7293, 0.8535, 0.1576], ["Pr", 0.3505, 0.5488, 0.335], ["O", 0.9667, 0.1455, 0.1223], ["O", 0.9155, 0.1065, 0.6024], ["O", 0.9793, 0.1212, 0.3547], ["O", 0.392, 0.7267, 0.418], ["O", 0.7003, 0.3773, 0.0216], ["Pr", 0.4796, 0.5278, 0.0643], ["Pr", 0.2931, 0.25, 0.8648], ["Pr", 0.8471, 0.0227, 0.2333], ["O", 0.1517, 0.6075, 0.2693], ["O", 0.6741, 0.9331, 0.5975], ["O", 0.1904, 0.0182, 0.1497], ["O", 0.6265, 0.1329, 0.7267], ["Al", 0.4971, 0.0806, 0.7758], ["Pr", 0.9825, 0.7316, 0.2949], ["Pr", 0.203, 0.7338, 0.5304], ["Pr", 0.3848, 0.5323, 0.6893], ["O", 0.7169, 0.6232, 0.539], ["O", 0.538, 0.5384, 0.2763], ["O", 0.818, 0.3861, 0.3154], ["O", 0.5599, 0.6889, 0.709], ["O", 0.8898, 0.2982, 0.7484], ["O", 0.315, 0.7201, 0.6977], ["O", 0.0047, 0.8654, 0.1243], ["O", 0.112, 0.6771, 0.0383], ["O", 0.3177, 0.9107, 0.5615], ["Pr", 0.0518, 0.029, 0.9932], ["Al", 0.9627, 0.1677, 0.7306], ["Al", 0.9913, 0.7616, 0.0204], ["Pr", 0.6978, 0.3194, 0.7191], ["O", 0.2147, 0.2693, 0.0641], ["O", 0.4368, 0.1335, 0.4619], ["O", 0.2792, 0.3692, 0.7003], ["O", 0.0051, 0.6548, 0.467], ["O", 0.6509, 0.6429, 0.0634], ["O", 0.7124, 0.0675, 0.074], ["Pr", 0.0779, 0.4008, 0.7405], ["Al", 0.6463, 0.5816, 0.6654], ["O", 0.7557, 0.5305, 0.7528], ["Al", 0.3485, 0.3033, 0.1132], ["Pr", 0.3598, 0.0132, 0.054], ["Pr", 0.132, 0.4701, 0.0868], ["Pr", 0.1372, 0.1842, 0.2523], ["O", 0.2563, 0.5451, 0.5198], ["O", 0.9832, 0.4218, 0.5577], ["O", 0.4233, 0.1858, 0.1612], ["O", 0.8984, 0.8886, 0.3799]]}, "structure_after_r2scan": {"lattice_angstrom": [[12.102, -0.106, -0.41], [-0.106, 11.926, -0.193], [-0.41, -0.193, 11.573]], "sites_fractional": [["Al", 0.7537, 0.7131, 0.1398], ["Pr", 0.5861, 0.2177, 0.0537], ["Al", 0.0074, 0.7927, 0.7384], ["Pr", 0.7882, 0.5302, 0.9465], ["Pr", 0.4899, 0.825, 0.5726], ["O", 0.0887, 0.2223, 0.7892], ["O", 0.3773, 0.8975, 0.218], ["Pr", 0.8697, 0.2486, 0.4602], ["O", 0.8765, 0.793, 0.6598], ["O", 0.6996, 0.2829, 0.5322], ["O", 0.4147, 0.6014, 0.8865], ["O", 0.4277, 0.339, 0.9938], ["O", 0.8731, 0.6876, 0.0631], ["Pr", 0.3223, 0.9845, 0.382], ["O", 0.0487, 0.6487, 0.7444], ["O", 0.0417, 0.3729, 0.2321], ["O", 0.1964, 0.112, 0.4501], ["O", 0.1438, 0.8507, 0.3656], ["Pr", 0.5034, 0.7829, 0.8828], ["O", 0.4785, 0.9337, 0.7546], ["Pr", 0.2178, 0.7919, 0.1815], ["O", 0.5273, 0.8933, 0.0607], ["Al", 0.6656, 0.9325, 0.0514], ["O", 0.9124, 0.0768, 0.8489], ["Pr", 0.6254, 0.0939, 0.5038], ["O", 0.9835, 0.8385, 0.8824], ["Pr", 0.8827, 0.3115, 0.1193], ["Pr", 0.759, 0.8166, 0.4718], ["O", 0.3152, 0.8427, 0.9332], ["O", 0.4827, 0.1115, 0.9233], ["O", 0.1018, 0.8717, 0.6651], ["O", 0.1919, 0.475, 0.9024], ["O", 0.6923, 0.8696, 0.9174], ["Pr", 0.2763, 0.942, 0.7537], ["O", 0.7849, 0.6651, 0.2835], ["Pr", 0.2265, 0.6688, 0.8803], ["Pr", 0.1028, 0.4652, 0.4111], ["Pr", 0.0445, 0.9995, 0.4956], ["O", 0.2456, 0.3412, 0.3816], ["O", 0.7564, 0.0968, 0.374], ["Pr", 0.7889, 0.9395, 0.777], ["O", 0.3597, 0.6652, 0.1414], ["O", 0.5525, 0.4609, 0.6411], ["O", 0.951, 0.4448, 0.9976], ["O", 0.3631, 0.1316, 0.717], ["Pr", 0.5169, 0.7792, 0.2339], ["Pr", 0.9032, 0.588, 0.6094], ["Pr", 0.6975, 0.5047, 0.352], ["O", 0.2254, 0.0597, 0.9082], ["O", 0.5832, 0.8701, 0.4041], ["Pr", 0.3178, 0.2409, 0.5385], ["O", 0.331, 0.4377, 0.1683], ["O", 0.7288, 0.8545, 0.1674], ["Pr", 0.352, 0.5512, 0.3336], ["O", 0.9717, 0.1441, 0.1202], ["O", 0.9323, 0.1125, 0.608], ["O", 0.9846, 0.1317, 0.3582], ["O", 0.3794, 0.7369, 0.4054], ["O", 0.7048, 0.3669, 0.998], ["Pr", 0.4708, 0.5259, 0.0604], ["Pr", 0.2794, 0.2455, 0.862], ["Pr", 0.8576, 0.0214, 0.2336], ["O", 0.1546, 0.6079, 0.2725], ["O", 0.6798, 0.9296, 0.6073], ["O", 0.2, 0.0228, 0.1667], ["O", 0.6122, 0.1427, 0.7215], ["Al", 0.4938, 0.0826, 0.775], ["Pr", 0.9848, 0.7345, 0.2926], ["Pr", 0.2066, 0.7369, 0.5246], ["Pr", 0.3808, 0.5305, 0.6906], ["O", 0.7142, 0.6168, 0.5283], ["O", 0.5361, 0.5567, 0.2724], ["O", 0.7992, 0.3598, 0.2899], ["O", 0.5588, 0.6879, 0.6979], ["O", 0.8805, 0.3043, 0.7479], ["O", 0.3132, 0.7232, 0.7061], ["O", 0.006, 0.8727, 0.1243], ["O", 0.1039, 0.6847, 0.0323], ["O", 0.3149, 0.9076, 0.5584], ["Pr", 0.0595, 0.0314, 0.9934], ["Al", 0.951, 0.1741, 0.7491], ["Al", 0.9848, 0.7677, 0.0153], ["Pr", 0.6909, 0.3218, 0.719], ["O", 0.2123, 0.2634, 0.0686], ["O", 0.4438, 0.1216, 0.4601], ["O", 0.2642, 0.3665, 0.6956], ["O", 0.0102, 0.6474, 0.4659], ["O", 0.647, 0.6381, 0.0586], ["O", 0.7114, 0.0709, 0.0846], ["Pr", 0.066, 0.4049, 0.7583], ["Al", 0.6422, 0.5798, 0.6541], ["O", 0.7555, 0.534, 0.7463], ["Al", 0.3486, 0.3019, 0.1154], ["Pr", 0.364, 0.0153, 0.0596], ["Pr", 0.1347, 0.4774, 0.0928], ["Pr", 0.1379, 0.1936, 0.2562], ["O", 0.2664, 0.55, 0.5164], ["O", 0.9841, 0.4183, 0.5558], ["O", 0.4316, 0.192, 0.1652], ["O", 0.908, 0.8876, 0.3839]]}, "run_times": ["r²SCAN and HSE06 on the channel's crystal in our DFT code (8 atoms): 8 s on 16 vCPUs (Intel Xeon).", "melt, quench and vibrations of the glass with PET-MAD, 6 runs (100 atoms): 2,205 to 2,374 s each on 4 vCPUs (AMD EPYC).", "r²SCAN relaxation of the glass in our DFT code, 6 runs (100 atoms): 181 to 1,459 s each on 16 vCPUs (AMD EPYC, Intel Xeon).", "levels of the glass in our DFT code, once with HSE06 and twice with dielectric-dependent PBE0, 6 runs (100 atoms): 278 to 537 s each on 16 vCPUs (AMD EPYC, Intel Xeon).", "melt and quench of the insulator on the channel with PET-MAD, 10 runs (270 atoms): 1,106 to 2,101 s each on 16 vCPUs (AMD EPYC).", "r²SCAN relaxation of the stack in our DFT code, 10 runs (366 atoms): 326 to 868 s each on 16 vCPUs (Intel Xeon)."]}